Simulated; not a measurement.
{"film": "amorphous In–Ga–Zn oxide (In:Ga:Zn = 1:3:2)", "defect": "one added H", "method": "Plane-wave PAW DFT in VASP 6.6.1, with the potentials In_d, Ga_d_GW, Zn, O and H, at 450 eV, in a periodic amorphous cell of about 72 metal atoms, made self-consistent at the one k-point (¼, ¼, ¼). Each run begins with a rough one in PBEsol, which in a charged cell gives a BRMIX warning, as it starts from neutral atoms. Every run is a single point at a structure that r²SCAN relaxed in our DFT code, in a cell that a learned potential had quenched. A defect's structure is a minimum from a search about one site. It needn't be the lowest there, nor its charge the stable one. The cell has one defect for about 100 O, and a uniform background cancels any charge. Its O are matched to the perfect film's by the least movement, which also names any vacant site, and a distance from the defect is from the nearest of that site and its H. r²SCAN and LAK are meta-GGAs, and HSE06 is a screened hybrid. A quadrupole coupling, as NMR sees it, is C_Q = eQV_zz/h, where V_zz is the largest principal value in size of the electric field gradient at the nucleus, with the atoms at rest and no spin. η is that tensor's asymmetry, from 0 to 1, and near 1 the sign of C_Q means little. Q is 2.85783 for ²H, −25.58 for ¹⁷O, 772 for ¹¹⁵In, 107 for ⁷¹Ga and 122 for ⁶⁷Zn, in mb (Pyykkö, Mol. Phys. 116, 1328, 2018), the last good to 8%. The cores are frozen, so their polarisation is left out. The atoms described are any H, any hydroxyl's O, the nearest metal to any H on metal and, where electrons are trapped, the nearby metal or pair of metals whose spheres gain most s electrons in r²SCAN. Beside an H, those must also match the metals that hold the electrons in our DFT code. If that leaves no O or no metal, the most changed one is added, which is that within 4 Å whose 1s level the defect moves most, up or down. In, Ga and Zn count as bonded to O within 2.65, 2.35 and 2.5 Å, and to H within 2.45, 2.2 and 2.25, and H to O within 1.3.", "film's_making": "The film is modelled by 8 cubic, periodic and stoichiometric cells of 168 atoms, with no surface and no hydrogen of their own. A learned potential cooled each from a melt, at 10 K/ps from 1,900 to 700 K, at no pressure. r²SCAN relaxed the cells to zero pressure, though a cube keeps a shear stress of about 1 GPa, and aged them: it put a vacancy (neutral, and +2) or a proton at each O, or a hydride beside each metal atom, relaxed, undid that and relaxed again, and kept any form that was over 0.04 eV lower with no O–O or metal–metal bond. A wider search can still find lower ones. A sputtered or ALD film isn't made so, and its structure may differ.", "known_errors": "Against PySCF's r²SCAN with all electrons in 11 small molecules, the gradients at In, Ga and Zn were on average 10 to 12% too small with the usual potentials, and 2 to 4% with semicore ones, which free the next s and p shells. With either they were about 4% too small at O, and 3% too large at H. In four cells of amorphous InGaZnO₄, semicore potentials raised In's by 10%, Ga's by 9% and Zn's by 4%. No value here is corrected for that. In five defects' cells with the usual potentials, a cutoff of 600 eV or four k-points moved an element's in r²SCAN by under 1% on average. No larger cell was tried, and no second code has repeated a film.", "lab_check": "Against seven measured couplings of Zn, Ga and O in crystalline oxides and hydroxides, r²SCAN's median miss was 20%, which misses our bar of 15%, LAK's 20% and HSE06's 18%. r²SCAN's were 20 to 26% too small at three Ga, 43% at the one Zn, and up to 17% too large at three O. With semicore potentials, which we tried afterwards, its median miss was 18%. We found none at In or H, or in a film.", "series": "Quadrupole couplings: added H atoms in amorphous In–Ga–Zn oxide (In:Ga:Zn = 1:3:2)", "cell": {"name": "cell 7, site 116", "atoms_with_no_defect": "In12 Ga36 Zn24 O96", "side_Å": 12.93, "film's_density_g/cm³": 5.48}, "charge": "+1", "hydrogen_is": "a hydroxyl", "atoms_within_4_Å_of_the_defect_or_described_below,_by_their_numbers_in_this_cell,_xyz_in_Å": "H 168: 0.00 0.00 0.00; O 135: -0.28 0.64 0.69; O 89: 0.69 -1.31 -0.95; Ga 36: 0.07 -2.34 0.49; In 2: 1.47 1.91 0.63; In 10: -2.32 0.34 0.98; O 116: 1.21 1.65 -1.61; O 106: -1.72 -1.90 0.59; Zn 63: 2.07 -0.12 -1.69; O 74: -1.42 0.04 -2.43; O 132: 1.43 -1.81 1.68; O 114: 2.84 0.37 0.18; Ga 18: -0.47 -1.54 -2.38; In 4: -0.62 2.04 -2.51; Ga 39: 3.05 -1.33 0.89; O 98: -1.95 2.98 -1.14; O 120: -2.22 2.46 1.73; O 107: 0.27 3.65 0.79; Zn 58: -1.09 -0.36 3.76; O 87: -2.74 -0.65 2.78", "nuclei": [{"nucleus": "²H of atom 168", "is": "a hydroxyl's H", "neighbours_(and_how_many_O_each_metal_has)": "nearest O at 0.986 and 1.76 Å; its O has In at 2.09 Å (5 O), In at 2.16 Å (6 O)", "C_Q_MHz": {"r²SCAN": 0.224, "LAK": 0.223, "HSE06": 0.225}, "η": {"r²SCAN": 0.12, "LAK": 0.12, "HSE06": 0.12}}, {"nucleus": "¹⁷O of atom 135", "is": "a hydroxyl's O", "neighbours_(and_how_many_O_each_metal_has)": "In at 2.09 Å (5 O), In at 2.16 Å (6 O); H at 0.986 Å", "from_the_defect_Å": 0.99, "in_the_perfect_film": "In at 2.05 Å (5 O), In at 2.08 Å (5 O), Zn at 2.22 Å (5 O)", "moved_from_there_Å": 0.82, "in_the_perfect_film_in_r²SCAN": {"C_Q_MHz": 5.32, "η": 0.59}, "C_Q_MHz": {"r²SCAN": 6.85, "LAK": 6.65, "HSE06": 7.06}, "η": {"r²SCAN": 0.34, "LAK": 0.46, "HSE06": 0.31}}, {"nucleus": "⁶⁷Zn of atom 58", "is": "the most changed metal within 4 Å", "neighbours": "O at 1.93, 1.94, 1.97 and 2.03 Å; nearest metal Ga at 2.83 Å", "from_the_defect_Å": 3.93, "in_the_perfect_film": "O at 2.02, 2.02, 2.04, 2.07 and 2.22 Å; nearest metal Ga at 2.89 Å", "moved_from_there_Å": 0.36, "in_the_perfect_film_in_r²SCAN": {"C_Q_MHz": 9.3, "η": 0.75}, "C_Q_MHz": {"r²SCAN": 16.1, "LAK": 16.5, "HSE06": 16.3}, "η": {"r²SCAN": 0.66, "LAK": 0.66, "HSE06": 0.69}}], "other_atoms_within_4_Å": {"columns": "the atom (and its neighbours), its distance from the defect in Å, C_Q in MHz in the perfect film in r²SCAN, the same here in r²SCAN, LAK and HSE06, and η here in r²SCAN", "rows": ["O 89 (Ga2Zn) 1.76 5.68 4.45 4.13 4.65 0.55", "Ga 36 (4 O) 2.39 15.9 19.2 19.1 19.9 0.53", "In 2 (6 O, was 5 O) 2.49 172 -193 -192 -203 0.70", "In 10 (5 O) 2.54 -349 -249 -245 -262 0.80", "O 116 (In2Zn2) 2.60 1.41 2.16 2.02 2.24 0.39", "O 106 (In2GaZn) 2.63 -2.77 -2.71 -2.60 -2.81 0.43", "Zn 63 (4 O) 2.67 21.9 19.9 20.4 20.5 0.86", "O 74 (InGa2) 2.81 3.56 3.34 3.03 3.56 0.63", "O 132 (Ga3) 2.86 6.07 5.85 5.47 6.06 0.23", "O 114 (InGaZn2) 2.87 -3.35 -3.58 -3.43 -3.72 0.58", "Ga 18 (4 O) 2.88 -8.0 -9.4 -9.5 -9.9 0.85", "In 4 (5 O) 3.29 259 258 255 273 0.59", "Ga 39 (4 O) 3.44 -12.7 -11.9 -11.9 -12.5 0.20", "O 98 (InGa2) 3.74 4.12 4.29 3.93 4.56 0.67", "O 120 (InGa2) 3.74 5.77 5.89 5.54 6.05 0.28", "O 107 (InGa2) 3.75 5.53 5.19 4.73 5.44 0.46", "O 87 (InZn3) 3.96 2.15 -2.43 -2.34 -2.49 0.59"]}, "run_times": ["r²SCAN ground state, with core levels and field gradients, in VASP, 2 runs (168 to 169 atoms): 694 to 778 s each on 16 vCPUs (Intel Xeon).", "LAK ground state, with core levels and field gradients, in VASP (169 atoms): 496 s on 16 vCPUs (AMD EPYC).", "HSE06 ground state, with core levels and field gradients, in VASP (169 atoms): 4,765 s on 16 vCPUs (AMD EPYC)."]}